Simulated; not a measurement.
{"title": "On bare bixbyite Y₂O₃(111), SiCl₄ converts the oxide: one Y atom leaves with Cl ligands, and the rest of the reagent stays", "sort": "conversion", "process": "A model of a step in thermal atomic layer etching. Materials and reagents are varied systematically, so this pair needn't be a known or workable etch.", "surface": "bare bixbyite Y₂O₃(111). The reacting atom is one of the top Y atoms, chosen for its low coordination. It starts with 5 O as neighbours.", "notation": "Each energy is that of its equation's right side less the left, so it's negative where energy is released. What isn't in square brackets is a gas.", "series": [{"series": "On oxides, SiCl₄ converts the oxide: a metal atom leaves with Cl ligands, and the rest of the reagent stays", "what_changes": "the surface", "here": "bare bixbyite Y₂O₃(111)"}, {"series": "On the (111) face of a bixbyite oxide, SiCl₄ converts the oxide: a metal atom leaves with Cl ligands, and the rest of the reagent stays", "what_changes": "the compound", "here": "Y₂O₃"}, {"series": "On bare bixbyite Y₂O₃(111), a reagent converts the oxide: one Y atom leaves with Cl ligands, and the rest of the reagent stays", "what_changes": "the reagent", "here": "SiCl₄"}, {"series": "On bare bixbyite Y₂O₃(111), MCl₄ converts the oxide: one Y atom leaves with Cl ligands, and the rest of the reagent stays", "what_changes": "the central atom M", "here": "Si"}], "method": {"slab": "The slab was cut from the bulk crystal, with 3 trilayers, of which the lowest is held. Its back is bare and relaxed. For this record DFT relaxed all but the 40 held atoms of the slab's 120 (Y₄₈O₇₂), in a periodic cell of 14.97 by 14.97 Å at 120° (1.94 nm²) that is 27.5 Å high.", "dft": "Plane-wave PAW DFT in our DFT code, with a cutoff of 570 eV (around which the plane waves fade out), the Γ point alone, Gaussian smearing of 0.02 eV and a dipole correction. Each gas is one molecule in a box, at the same cutoff. Structures were converged on r²SCAN+rVV10's own forces, to 0.03 eV/Å unless a doubt says otherwise, by our optimiser, in which a learned potential only chooses the next point. Each energy is then a single point with a search for lower electronic states, magnetic ones included. The values in HSE06-D3(BJ), rev-vdW-DF2, RPBE and ωB97M-V are such single points on r²SCAN+rVV10's structures, and not those methods' own minima or saddles. RPBE has no dispersion term, so can put a state that dispersion binds, as it does a large adsorbed molecule, far too high.", "search": "Each changed surface was searched with the potential PET-MAD-S 1.6, learned from r²SCAN without spin, with D3(BJ) added, in 432 relaxations from random starts, short hot dynamics, ligands placed anew and hops of anions. Only forms in which every ligand is whole and bonded to some metal atom or the new centre, and no other metal atom has moved by over 1.6 Å, were counted. Those counts include a deeper search, from new starts and with more moves of anions, for the surface with 1 Si in place of its Y atom, and 1 Cl adsorbed. Molecules' shapes and spins were searched with the learned potential OrbMol-v2. DFT relaxed the lowest one or few of each, and its own lowest is given. A lower form may exist."}, "known_errors": ["This sort of step hasn't been checked against measurements on surfaces.", "A search with twice the effort and another seed led DFT to a form of one of the changed surfaces over 0.1 eV lower in 11 of 46 repeated cases (by up to 1.33 eV). Those repeats were made without any deeper search. On halides, slabs with 1.5 to 2.1 times the atoms changed 12 cases' energies by 0.076 eV on average (2.1% of their mean size), and by at most 0.22. VASP, on the same structures and where it found the same total moments, changed 26 cases' energies by 0.035 eV on average (1.3% of their mean size), and by at most 0.18. A finer k-mesh changed 24 cases' energies by 0.007 eV on average (0.2% of their mean size), and by at most 0.08.", "With two or more ligands on the atom, one search alone can miss a far lower form. ", "Molecules and crystals passed our check of the changes between like cases, against measured or tabulated enthalpies, which include the vibrations that these energies lack. r²SCAN+rVV10's mean errors, with their shares of the enthalpies' mean size, were 0.17 eV (5%) for 19 sublimations of halides, 0.10 eV (9%) for 13 gaseous dimers and adducts, 0.31 eV (33%) for 9 gas reactions that each exchange two to four F for Cl (half of it from InF₃ alone) and 0.33 eV (35%) for 4 reactions that form gaseous acetylacetonates. In the first two groups its values mostly lie above the enthalpies. On r²SCAN+rVV10's structures the four shares were 4, 8, 50 and 52% in HSE06-D3(BJ); 11, 10, 39 and 46% in rev-vdW-DF2; 43, 42, 41 and 53% in RPBE; 4, 5, 35 and 24% in ωB97M-V.", "Energies are electronic ones, extrapolated to no smearing, with no zero-point, thermal or entropy terms and no spin–orbit coupling. They hold for this slab and coverage, and the slab's size wasn't varied for this case.", "These are differences between minima. No barrier was calculated, nor any decomposition of the ligands, and each gas is the one written molecule, though some would condense or form larger ones.", "A conversion counts from the free reagent and the bare surface, so it includes the binding of all that stays. The merely adsorbed reagent may lie far lower, so a negative value doesn't show that the oxide is etched."], "values": [{"quantity": "energy of the conversion", "definition": "[the starting surface] + SiCl₄ → [the surface with 1 Si in place of its Y atom, and 1 Cl adsorbed] + YCl₃", "eV": {"r²SCAN+rVV10": -1.9, "HSE06-D3(BJ)": -1.82, "rev-vdW-DF2": -1.63, "RPBE": -1.69, "ωB97M-V": -2.05}, "agreement": "The 4 methods with dispersion agree on the sign, and span 0.42 eV, or 22% of r²SCAN+rVV10's value. RPBE, without dispersion, has the same sign as r²SCAN+rVV10."}], "states": {"about": "All of these are r²SCAN+rVV10's, unless a key names another method. An atom's number is its place in the cell, and a bonded neighbour is any atom within about 1.3 times the sum of the covalent radii. A slab's gap and edges are those of the whole thin slab at its k-points, surface states and underside included, so they aren't the material's own. Where a molecule has no bound empty level, its LUMO is a state of its box. The dipole is the whole cell's, and is positive where its positive end is on top. Numbers differ from state to state. Positions are those of the reacting atom, its ligands and their bonded neighbours, or of the atoms around a vacancy, with the vacuum along +z.", "each": [{"state": "the starting surface", "formula": "Y₄₈O₇₂", "bonded_neighbours_Å": {"Y106": "O115 2.18, O80 2.20, O111 2.24, O109 2.24, O88 2.40"}, "bonds_that_tie_it_to_the_surface_Å": {"Y106": [2.18, 2.2, 2.24, 2.24, 2.4]}, "bader_charges_e": {"Y106": 2.19}, "gap_eV": {"r²SCAN+rVV10": 3.51, "HSE06-D3(BJ)": 4.38}, "band_edges_from_the_vacuum_eV": {"r²SCAN+rVV10": {"highest_filled": -5.7, "lowest_empty": -2.19}, "HSE06-D3(BJ)": {"highest_filled": -6.37, "lowest_empty": -1.99}}, "dipole_e_Å": 0.0}, {"state": "SiCl₄", "formula": "SiCl₄", "bonded_neighbours_Å": {"Si1": "Cl3 2.02, Cl2 2.02, Cl5 2.02, Cl4 2.02"}, "bader_charges_e": {"Si1": 3.03, "Cl5": -0.76}}, {"state": "the surface with 1 Si in place of its Y atom, and 1 Cl adsorbed", "formula": "Y₄₇SiO₇₂Cl", "other_starts_relaxed_by_dft_lie_higher_by_eV": [0.09], "bonded_neighbours_Å": {"Si120": "O114 1.66, O108 1.67, O110 1.68, O80 1.70"}, "bonds_that_tie_it_to_the_surface_Å": {"Si120": [1.66, 1.67, 1.68, 1.7]}, "ligands'_bonds_to_metal_atoms_Å": ["Cl: Cl121–Y94 2.97, Cl121–Y102 2.87, Cl121–Y105 2.91"], "bader_charges_e": {"Si120": 3.28, "Cl121": -0.82}, "gap_eV": {"r²SCAN+rVV10": 3.44, "HSE06-D3(BJ)": 4.31}, "band_edges_from_the_vacuum_eV": {"r²SCAN+rVV10": {"highest_filled": -5.84, "lowest_empty": -2.4}, "HSE06-D3(BJ)": {"highest_filled": -6.52, "lowest_empty": -2.21}}, "dipole_e_Å": -0.28}, {"state": "YCl₃", "formula": "YCl₃", "bonded_neighbours_Å": {"Y1": "Cl3 2.44, Cl4 2.44, Cl2 2.44"}, "bader_charges_e": {"Y1": 2.15, "Cl2": -0.72, "Cl3": -0.72, "Cl4": -0.72}, "homo_lumo_gap_eV": {"r²SCAN+rVV10": 4.84, "HSE06-D3(BJ)": 5.5}}]}, "run_times": ["r²SCAN+rVV10 relaxation in our DFT code, with the learned potential PET-MAD choosing the steps, 3 runs (120 to 121 atoms): 62 to 98 s each on 16 vCPUs (AMD EPYC, Intel Xeon).", "r²SCAN+rVV10 single point in our DFT code, with a search for lower electronic states, 3 runs (120 to 121 atoms): 169 to 221 s each on 16 vCPUs (AMD EPYC).", "search for low forms with the learned potential PET-MAD and D3(BJ), 4 runs (121 to 122 atoms): 1,530 to 3,117 s each on 16 vCPUs (AMD EPYC).", "search for low forms with the learned potential PET-MAD and D3(BJ) (120 atoms): 2,345 s on 32 vCPUs (AMD EPYC).", "rev-vdW-DF2 single point in our DFT code, with a search for lower electronic states, 2 runs (120 to 121 atoms): 75 to 88 s each on 16 vCPUs (AMD EPYC).", "RPBE single point in our DFT code, with a search for lower electronic states, 2 runs (120 to 121 atoms): 60 to 79 s each on 16 vCPUs (AMD EPYC, Intel Xeon).", "HSE06-D3(BJ) single point in our DFT code, with a search for lower electronic states, 2 runs (120 to 121 atoms): 18 to 19 s each on one H200.", "ωB97M-V single point in our DFT code, with a search for lower electronic states, 2 runs (120 to 121 atoms): 44 to 55 s each on one H200.", "search for a molecule's low forms with the learned potential OrbMol-v2, 2 runs (4 to 5 atoms): 13 to 20 s each on 8 vCPUs (AMD EPYC).", "r²SCAN+rVV10 relaxation of a molecule in our DFT code, with the learned potential OrbMol-v2 choosing the steps, 2 runs (4 to 5 atoms): 17 s each on 16 vCPUs (AMD EPYC).", "r²SCAN+rVV10 single point of a molecule in our DFT code, with a search for lower electronic states, 2 runs (4 to 5 atoms): 31 to 63 s each on 8 vCPUs (AMD EPYC, Intel Xeon).", "rev-vdW-DF2 single point of a molecule in our DFT code, with a search for lower electronic states, 2 runs (4 to 5 atoms): 20 to 49 s each on 8 vCPUs (AMD EPYC).", "RPBE single point of a molecule in our DFT code, with a search for lower electronic states, 2 runs (4 to 5 atoms): 10 to 13 s each on 8 vCPUs (AMD EPYC, Intel Xeon).", "HSE06-D3(BJ) single point of a molecule in our DFT code, with a search for lower electronic states, 2 runs (4 to 5 atoms): 25 to 29 s each on 8 vCPUs (AMD EPYC, Intel Xeon).", "ωB97M-V single point of a molecule in our DFT code, with a search for lower electronic states, 2 runs (4 to 5 atoms): 87 to 134 s each on 8 vCPUs (AMD EPYC)."]}